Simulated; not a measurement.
{"formula": "C6H10BF4N3O2", "space_group": "P2_1", "property": "electric field gradients and quadrupole couplings", "method": {"name": "r²SCAN+rVV10", "program": "dft", "known_error": "In our tests on 74 crystals, 83 quadrupole couplings of various elements lay typically 10% from the measured ones, and within 25% four times in five, though small ones can be far off."}, "notes": ["The gradients are for atoms at rest. Vzz is the tensor's principal value of largest size. A coupling is the size of eQVzz/h, for the isotope's tabulated quadrupole moment Q (Stone, IAEA, INDC(NDS)-0833, 2021). A site's number counts its element's sites in the structure's order.", "Our tests had no ²H, and no ¹⁴N in a molecule. Where water or a CH₃, NH₃ or NH₄ group turns, a measured coupling is an average, and can be far smaller.", "The remaining notes are on the crystal's structure and ground state.", "In a crystal of molecules, the gap in r²SCAN+rVV10 was typically 35 to 45% narrower than by G₀W₀ in our tests."], "caution": "Some of these results are doubtful; see the notes after them.", "structure": {"cell": {"a": 4.881, "b": 8.984, "c": 9.878, "beta": 91.15}, "sites": [["C", "2a", 0.0709, 0, 0.4722], ["C", "2a", 0.2, 0.1314, 0.5475], ["C", "2a", 0.2597, 0.0861, 0.6945], ["C", "2a", 0.3704, 0.2101, 0.7779], ["C", "2a", 0.4027, 0.7179, 0.1397], ["C", "2a", 0.4003, 0.439, 0.8597], ["H", "2a", 0.0542, 0.2231, 0.5443], ["H", "2a", 0.0679, 0.045, 0.735], ["H", "2a", 0.0775, 0.3805, 0.7253], ["H", "2a", 0.2421, 0.9005, 0.0257], ["H", "2a", 0.2524, 0.6349, 0.112], ["H", "2a", 0.4158, 0.2094, 0.3819], ["H", "2a", 0.3606, 0.555, 0.8772], ["H", "2a", 0.4044, -0.0067, 0.6996], ["H", "2a", 0.3928, 0.6037, 0.5106], ["H", "2a", 0.479, 0.7815, 0.4714], ["B", "2a", 0.1152, 0.2541, 0.1619], ["O", "2a", 0.1705, 0.4699, 0.4954], ["O", "2a", 0.2086, 0.9297, 0.387], ["N", "2a", 0.2502, 0.3492, 0.781], ["N", "2a", 0.3906, 0.8608, 0.0902], ["N", "2a", 0.4525, 0.1853, 0.4823], ["F", "2a", 0.0389, 0.3898, 0.0996], ["F", "2a", 0.0451, 0.7273, 0.7254], ["F", "2a", 0.082, 0.1392, 0.0674], ["F", "2a", 0.3922, 0.2641, 0.2029]], "relaxed_in": "r²SCAN+rVV10", "starting_structure": "a measured one from the Crystallography Open Database"}, "values": {"sites": {"C1": {"Vzz_1e21_V_per_m2": 3.83, "asymmetry": 0.17}, "C2": {"Vzz_1e21_V_per_m2": 3.53, "asymmetry": 0.34}, "C3": {"Vzz_1e21_V_per_m2": 1.42, "asymmetry": 0.92}, "C4": {"Vzz_1e21_V_per_m2": -2.39, "asymmetry": 0.46}, "C5": {"Vzz_1e21_V_per_m2": -2.38, "asymmetry": 0.57}, "C6": {"Vzz_1e21_V_per_m2": -2.34, "asymmetry": 0.22}, "H1": {"Vzz_1e21_V_per_m2": 2.6, "asymmetry": 0.04, "isotope": "2H", "quadrupole_coupling_size_MHz": 0.18, "highest_NQR_line_MHz": 0.137}, "H2": {"Vzz_1e21_V_per_m2": 2.71, "asymmetry": 0.03, "isotope": "2H", "quadrupole_coupling_size_MHz": 0.188, "highest_NQR_line_MHz": 0.142}, "H3": {"Vzz_1e21_V_per_m2": 2.54, "asymmetry": 0.16, "isotope": "2H", "quadrupole_coupling_size_MHz": 0.175, "highest_NQR_line_MHz": 0.139}, "H4": {"Vzz_1e21_V_per_m2": 3.1, "asymmetry": 0.13, "isotope": "2H", "quadrupole_coupling_size_MHz": 0.214, "highest_NQR_line_MHz": 0.168}, "H5": {"Vzz_1e21_V_per_m2": 2.87, "asymmetry": 0.08, "isotope": "2H", "quadrupole_coupling_size_MHz": 0.198, "highest_NQR_line_MHz": 0.152}, "H6": {"Vzz_1e21_V_per_m2": 2.92, "asymmetry": 0.04, "isotope": "2H", "quadrupole_coupling_size_MHz": 0.202, "highest_NQR_line_MHz": 0.154}, "H7": {"Vzz_1e21_V_per_m2": 2.87, "asymmetry": 0.1, "isotope": "2H", "quadrupole_coupling_size_MHz": 0.198, "highest_NQR_line_MHz": 0.153}, "H8": {"Vzz_1e21_V_per_m2": 2.66, "asymmetry": 0.06, "isotope": "2H", "quadrupole_coupling_size_MHz": 0.184, "highest_NQR_line_MHz": 0.141}, "H9": {"Vzz_1e21_V_per_m2": 2.05, "asymmetry": 0.07, "isotope": "2H", "quadrupole_coupling_size_MHz": 0.142, "highest_NQR_line_MHz": 0.109}, "H10": {"Vzz_1e21_V_per_m2": 2.88, "asymmetry": 0.07, "isotope": "2H", "quadrupole_coupling_size_MHz": 0.199, "highest_NQR_line_MHz": 0.153}, "B": {"Vzz_1e21_V_per_m2": 0.133, "asymmetry": 0.99, "isotope": "11B", "quadrupole_coupling_size_MHz": 0.13, "highest_NQR_line_MHz": 0.075}, "O1": {"Vzz_1e21_V_per_m2": -13.0, "asymmetry": 0.51, "isotope": "17O", "quadrupole_coupling_size_MHz": 8.03, "highest_NQR_line_MHz": 2.3}, "O2": {"Vzz_1e21_V_per_m2": -12.8, "asymmetry": 0.43, "isotope": "17O", "quadrupole_coupling_size_MHz": 7.94, "highest_NQR_line_MHz": 2.3}, "N1": {"Vzz_1e21_V_per_m2": -3.49, "asymmetry": 0.79, "isotope": "14N", "quadrupole_coupling_size_MHz": 1.73, "highest_NQR_line_MHz": 1.64}, "N2": {"Vzz_1e21_V_per_m2": -3.54, "asymmetry": 0.66, "isotope": "14N", "quadrupole_coupling_size_MHz": 1.75, "highest_NQR_line_MHz": 1.6}, "N3": {"Vzz_1e21_V_per_m2": 2.4, "asymmetry": 0.77, "isotope": "14N", "quadrupole_coupling_size_MHz": 1.19, "highest_NQR_line_MHz": 1.12}, "F1": {"Vzz_1e21_V_per_m2": 14.0, "asymmetry": 0.14}, "F2": {"Vzz_1e21_V_per_m2": 14.6, "asymmetry": 0.0}, "F3": {"Vzz_1e21_V_per_m2": 14.1, "asymmetry": 0.05}, "F4": {"Vzz_1e21_V_per_m2": 13.5, "asymmetry": 0.11}}}, "ground_state": {"method": "r²SCAN+rVV10", "program": "dft", "energy_above_hull_meV_per_atom": 120, "magnetic_order": "none"}, "notes_on_the_results": {"notes": ["By Löwdin's projections, B's p orbital along the axis of Vzz holds 0.52 electrons, and the two across it 0.51 each on average. These counts move charge from anions to cations, so they compare only between sites with like neighbours, and to about 0.03 electron. In our tests an imbalance of under 0.2 electron followed the gradient poorly.", "Where the asymmetry is near 1, Vzz's sign and axis say little.", "The remaining notes are on the crystal's structure and ground state.", "Its volume ends 7% smaller than in the measured structure from which it began. The calculation leaves out thermal and zero-point expansion."]}, "run_times": {"this_property": ["r²SCAN+rVV10 single point with electric field gradients (52 atoms, 90 k-points): 21 s on 16 vCPUs (AMD EPYC).", "r²SCAN+rVV10 single point (52 atoms, 90 k-points): 72 s on 16 vCPUs (Intel Xeon).", "Together these used 25 vCPU-minutes."]}}